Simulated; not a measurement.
{"material": "HfRu on c-BN(110)", "family": "contacts to nitride semiconductors", "design": {"semiconductor": "c-BN", "face": "(110)", "contact": "HfRu"}, "name": "HfRu on c-BN(110)", "semiconductor": "c-BN", "semiconductor_face": "(110)", "contact": "HfRu", "contact_structure": "relaxed from COD 1538250", "contact_space_group": "Pm-3m", "spin": "none, so any magnetic order is left out", "terminating_element": null, "segregated_element": null, "method": "Periodic cells of alternating semiconductor and contact, each with two interfaces and its own orientation of the contact, which takes the strain. The learned potential PET-MAD chose each cell's endings and arrangement. Our DFT code then relaxed all but the semiconductor's middle in r²SCAN (PAW, 480 eV). A barrier joins r²SCAN's Fermi level to the bulk's HSE06 band edges through the electrostatic potential in that middle, with spin–orbit coupling in the valence edge. It and the interface energy are means of the cell's two interfaces. The interface energy is against the bulk semiconductor and the strained contact, whose strain energy is the learned potential's, at the chemical potentials given, which are in the middle of any range that is left free, and against the pure element for any added atoms. That with no reservoir has each cell at the potentials that favour it least, of those that the two crystals allow. A relaxation has settled once its forces are under 0.12 eV/Å and the next step promises under 0.03 eV, or once they are under 0.35 eV/Å and two steps have gained under 0.03 eV.", "check_against_measurements": {"summary": "This method failed its comparison with measurements on such contacts. Against published electron barriers of 13 contacts on GaN and AlN, it was 1.16 eV off (root mean square), though studies of n-type and p-type layers differ by more than that among themselves. Within one study, the difference between two contacts was 1.00 eV off, which is worse than the 0.42 eV of predicting none. AlGaN₂, BN, most compounds and interface energies are unchecked. That comparison came before the search was made to favour stoichiometric faces, and a rerun of most of its cases was still worse than predicting none. The calculated gaps of GaN and AlN are 3.15 and 5.61 eV, against a measured 3.43 (Liu et al., MRS Proceedings) and 6.02 (Physical Review B 82, 075208, 2010). So these values are this method's, and aren't known to be a real contact's.", "properties": {}}, "notes": ["every interface is clean and at 0 K; the search lets the outer 3 to 4 Å of each crystal mix, which for a reactive metal can take up most or all of the contact, as that may be only 11 Å thick", "the search is short and can miss the lowest arrangement, and the barriers have no image lowering or band bending", "the k-mesh is shifted to leave out the zone's centre, so states at a band's very edge aren't sampled; a negative barrier means that the Fermi level lies in the band, and its size is rough", "VASP supplied the band edges' small steps from the k-mesh to the true extrema, and the spin–orbit shift", "in choosing the cells, any more or less N than a stoichiometric face has was priced at whichever end of the semiconductor's range of chemical potentials favours it least"], "electron_barrier_eV": 2.9, "hole_barrier_eV": 2.88, "hse06_band_gap_eV": 5.78, "interface_energy_J_per_m2": 3.22, "interface_energy_with_no_reservoir_J_per_m2": 3.63, "values_are": "means over the cells", "cells_without_a_result": 0, "barrier_standard_error_eV": 0.19, "barrier_standard_error_is": "from the 0.27 eV by which such a contact's cells usually scatter", "chemical_potentials_against_the_elements_eV": {"B": -1.32, "N": -1.32, "Hf": -0.86, "Ru": -0.86}, "cells": [{"contact_face": "(110)", "contact_strains_percent": [-3.1, -3.1], "area_angstrom2": 27.7, "formula": "B48Hf12N48Ru12", "electron_barrier_eV": 2.86, "hole_barrier_eV": 2.92, "interface_energy_J_per_m2": 3.07, "k_mesh": [6, 4, 1], "largest_force_eV_per_angstrom": 0.279, "relaxation_settled": true, "thickest_mixed_layer_angstrom": 0.0, "contact_atoms": 24, "contact_atoms_over_3.6_angstrom_from_the_semiconductors": 16, "structure_from_the_learned_potential": {"lattice_angstrom": [[2.555, 3.613, 0.0], [-5.11, 3.613, 0.0], [2.549, 0.008, 34.831]], "species": ["Hf", "Hf", "Ru", "Ru", "Ru", "Hf", "Ru", "Hf", "N", "N", "B", "B", "B", "N", "B", "N", "N", "N", "B", "B", "N", "N", "B", "B", "B", "N", "B", "B", "N", "N", "N", "B", "B", "N", "N", "B", "B", "N", "N", "N", "N", "B", "B", "B", "N", "N", "N", "B", "B", "B", "N", "N", "N", "B", "B", "B", "N", "N", "N", "B", "B", "B", "N", "N", "N", "B", "B", "B", "N", "N", "N", "B", "B", "B", "B", "B", "B", "N", "N", "N", "N", "N", "B", "N", "B", "B", "N", "B", "B", "B", "N", "N", "B", "B", "N", "N", "N", "B", "N", "B", "B", "N", "B", "N", "Hf", "Ru", "Hf", "Ru", "Ru", "Ru", "Hf", "Hf", "Ru", "Ru", "Hf", "Hf", "Ru", "Ru", "Hf", "Hf"], "cartesian_positions_angstrom": [[-1.2, 2.91, -13.892], [-3.743, 4.722, -13.889], [-1.19, 5.62, -13.886], [1.361, 3.821, -13.874], [-2.407, 3.83, -11.58], [-2.449, 6.55, -11.556], [0.018, 1.985, -11.55], [0.048, 4.708, -11.514], [-2.563, 2.605, -9.639], [0.02, 2.709, -9.52], [-1.339, 5.414, -9.509], [-1.213, 1.875, -9.503], [1.263, 1.89, -9.46], [-2.568, 6.279, -9.474], [-2.559, 3.571, -8.323], [-3.828, 4.471, -8.326], [-1.287, 4.47, -8.307], [-1.257, 0.893, -8.304], [0.016, 3.638, -8.298], [0.006, -0.012, -8.274], [-2.554, 2.688, -7.036], [0.011, 2.708, -7.031], [-1.266, 1.804, -7.014], [-1.282, 5.406, -7.003], [1.283, 1.796, -7.003], [-2.558, 6.313, -7.002], [-2.558, 3.607, -5.747], [0.001, 3.614, -5.745], [-3.835, 4.51, -5.744], [-1.283, 4.51, -5.74], [-1.275, 0.905, -5.746], [-0.0, -0.008, -5.73], [-1.279, 5.419, -4.461], [-2.561, 2.707, -4.475], [-0.0, 2.708, -4.474], [-1.28, 1.809, -4.466], [1.278, 1.806, -4.464], [-2.556, 6.318, -4.462], [-1.278, 4.517, -3.194], [-3.832, 4.517, -3.194], [-1.278, 0.903, -3.194], [-2.555, 3.613, -3.194], [-5.11, 3.613, -3.194], [0.0, 3.613, -3.194], [-2.555, 2.71, -1.916], [-2.555, 6.323, -1.916], [0.0, 2.71, -1.916], [-1.278, 5.42, -1.916], [1.278, 1.807, -1.916], [-1.278, 1.807, -1.916], [-1.278, 4.517, -0.639], [-3.832, 4.517, -0.639], [-1.278, 0.903, -0.639], [-2.555, 3.613, -0.639], [0.0, 0.0, -0.639], [0.0, 3.613, -0.639], [-2.555, 2.71, 0.639], [-2.555, 6.323, 0.639], [0.0, 2.71, 0.639], [-1.278, 5.42, 0.639], [-3.832, 5.42, 0.639], [-1.278, 1.807, 0.639], [-1.278, 4.517, 1.916], [-3.832, 4.517, 1.916], [-1.278, 0.903, 1.916], [-2.555, 3.613, 1.916], [-5.11, 3.613, 1.916], [0.0, 3.613, 1.916], [-2.555, 2.71, 3.194], [-2.555, 6.323, 3.194], [0.0, 2.71, 3.194], [-1.278, 5.42, 3.194], [1.278, 1.807, 3.194], [-1.278, 1.807, 3.194], [-0.003, -0.001, 4.465], [-2.557, 3.616, 4.46], [0.004, 3.611, 4.464], [-1.276, 4.508, 4.463], [-3.837, 4.511, 4.468], [-1.279, 0.898, 4.471], [-2.554, 6.325, 5.745], [-0.005, 2.702, 5.742], [-1.277, 5.414, 5.728], [-2.555, 2.708, 5.742], [1.28, 1.805, 5.736], [-1.281, 1.798, 5.744], [-1.282, 4.511, 7.001], [-0.01, 3.604, 6.999], [-2.55, 3.608, 7.003], [0.007, 0.004, 7.009], [-3.823, 4.517, 7.023], [-1.284, 0.884, 7.036], [-1.273, 5.419, 8.267], [1.289, 1.839, 8.288], [-2.538, 6.319, 8.297], [-0.014, 2.671, 8.3], [-2.553, 2.674, 8.325], [-1.285, 1.776, 8.317], [-1.291, 4.487, 9.468], [-2.569, 3.708, 9.458], [0.066, 0.085, 9.493], [-3.808, 4.531, 9.513], [-0.06, 3.624, 9.496], [1.267, 4.427, 9.632], [1.326, 2.907, 11.505], [-3.814, 3.799, 11.54], [-1.168, 4.752, 11.55], [-1.129, 2.026, 11.582], [-2.473, 5.636, 13.868], [0.086, 3.818, 13.88], [-2.467, 2.924, 13.884], [0.076, 1.111, 13.888], [-3.748, 3.826, 16.239], [-1.199, 2.014, 16.241], [1.358, 2.919, 16.241], [-1.196, 4.728, 16.241], [-2.473, 5.633, 18.587], [0.077, 3.821, 18.584], [0.079, 1.113, 18.585], [-2.476, 2.922, 18.586]]}, "structure_relaxed_in_r2scan": {"lattice_angstrom": [[2.555, 3.613, 0.0], [-5.11, 3.613, 0.0], [2.559, -0.008, 34.775]], "species": ["Hf", "Hf", "Ru", "Ru", "Ru", "Hf", "Ru", "Hf", "N", "N", "B", "B", "B", "N", "B", "N", "N", "N", "B", "B", "N", "N", "B", "B", "B", "N", "B", "B", "N", "N", "N", "B", "B", "N", "N", "B", "B", "N", "N", "N", "N", "B", "B", "B", "N", "N", "N", "B", "B", "B", "N", "N", "N", "B", "B", "B", "N", "N", "N", "B", "B", "B", "N", "N", "N", "B", "B", "B", "N", "N", "N", "B", "B", "B", "B", "B", "B", "N", "N", "N", "N", "N", "B", "N", "B", "B", "N", "B", "B", "B", "N", "N", "B", "B", "N", "N", "N", "B", "N", "B", "B", "N", "B", "N", "Hf", "Ru", "Hf", "Ru", "Ru", "Ru", "Hf", "Hf", "Ru", "Ru", "Hf", "Hf", "Ru", "Ru", "Hf", "Hf"], "cartesian_positions_angstrom": [[-1.217, 2.984, -13.873], [-3.758, 4.802, -13.866], [-1.218, 5.693, -13.87], [1.355, 3.901, -13.878], [-2.413, 3.886, -11.564], [-2.474, 6.629, -11.537], [-0.011, 2.072, -11.566], [0.035, 4.768, -11.506], [-2.57, 2.634, -9.636], [0.03, 2.73, -9.52], [-1.35, 5.429, -9.519], [-1.205, 1.89, -9.525], [1.264, 1.89, -9.478], [-2.575, 6.304, -9.465], [-2.564, 3.589, -8.33], [-3.833, 4.491, -8.319], [-1.29, 4.487, -8.304], [-1.265, 0.923, -8.3], [0.015, 3.652, -8.309], [-0.006, 0.015, -8.286], [-2.56, 2.7, -7.033], [0.006, 2.722, -7.02], [-1.269, 1.819, -7.021], [-1.289, 5.417, -7.02], [1.283, 1.817, -7.016], [-2.554, 6.331, -7.004], [-2.561, 3.616, -5.751], [-0.0, 3.621, -5.746], [-3.835, 4.524, -5.746], [-1.283, 4.518, -5.748], [-1.28, 0.912, -5.743], [-0.004, 0.008, -5.742], [-1.284, 5.422, -4.467], [-2.558, 2.708, -4.475], [-0.002, 2.715, -4.472], [-1.277, 1.809, -4.468], [1.276, 1.813, -4.464], [-2.558, 6.33, -4.47], [-1.278, 4.517, -3.194], [-3.832, 4.517, -3.194], [-1.278, 0.903, -3.194], [-2.555, 3.613, -3.194], [-5.11, 3.613, -3.194], [0.0, 3.613, -3.194], [-2.555, 2.71, -1.916], [-2.555, 6.323, -1.916], [0.0, 2.71, -1.916], [-1.278, 5.42, -1.916], [1.278, 1.807, -1.916], [-1.278, 1.807, -1.916], [-1.278, 4.517, -0.639], [-3.832, 4.517, -0.639], [-1.278, 0.903, -0.639], [-2.555, 3.613, -0.639], [0.0, 0.0, -0.639], [0.0, 3.613, -0.639], [-2.555, 2.71, 0.639], [-2.555, 6.323, 0.639], [0.0, 2.71, 0.639], [-1.278, 5.42, 0.639], [-3.832, 5.42, 0.639], [-1.278, 1.807, 0.639], [-1.278, 4.517, 1.916], [-3.832, 4.517, 1.916], [-1.278, 0.903, 1.916], [-2.555, 3.613, 1.916], [-5.11, 3.613, 1.916], [0.0, 3.613, 1.916], [-2.555, 2.71, 3.194], [-2.555, 6.323, 3.194], [0.0, 2.71, 3.194], [-1.278, 5.42, 3.194], [1.278, 1.807, 3.194], [-1.278, 1.807, 3.194], [0.001, -0.0, 4.471], [-2.555, 3.615, 4.467], [-0.004, 3.613, 4.47], [-1.28, 4.521, 4.467], [-3.832, 4.518, 4.469], [-1.278, 0.901, 4.473], [-2.554, 6.324, 5.743], [-0.007, 2.701, 5.745], [-1.276, 5.421, 5.741], [-2.552, 2.707, 5.744], [1.279, 1.809, 5.746], [-1.283, 1.797, 5.757], [-1.282, 4.516, 7.001], [-0.014, 3.605, 7.016], [-2.552, 3.615, 7.013], [0.01, 0.009, 7.019], [-3.824, 4.526, 7.022], [-1.283, 0.885, 7.041], [-1.284, 5.428, 8.283], [1.293, 1.844, 8.31], [-2.54, 6.339, 8.296], [-0.014, 2.676, 8.301], [-2.56, 2.682, 8.319], [-1.29, 1.781, 8.332], [-1.295, 4.493, 9.465], [-2.567, 3.695, 9.478], [0.071, 0.078, 9.524], [-3.804, 4.532, 9.519], [-0.071, 3.618, 9.517], [1.262, 4.438, 9.637], [1.314, 2.954, 11.504], [-3.843, 3.872, 11.564], [-1.195, 4.816, 11.537], [-1.135, 2.074, 11.564], [-2.476, 5.701, 13.877], [0.061, 3.88, 13.87], [-2.479, 2.989, 13.866], [0.062, 1.171, 13.872], [-3.764, 3.886, 16.219], [-1.208, 2.079, 16.22], [1.346, 2.979, 16.212], [-1.207, 4.793, 16.215], [-2.486, 5.692, 18.556], [0.071, 3.885, 18.555], [0.069, 1.172, 18.562], [-2.484, 2.986, 18.56]]}}, {"contact_face": "(100)", "contact_strains_percent": [6.1, 0.0], "area_angstrom2": 55.4, "formula": "B96Hf25N97Ru20", "electron_barrier_eV": 2.94, "hole_barrier_eV": 2.84, "interface_energy_J_per_m2": 3.38, "k_mesh": [4, 4, 1], "largest_force_eV_per_angstrom": 0.132, "relaxation_settled": true, "thickest_mixed_layer_angstrom": 0.2, "contact_atoms": 45, "contact_atoms_over_3.6_angstrom_from_the_semiconductors": 31, "structure_from_the_learned_potential": {"lattice_angstrom": [[0.0, 7.227, 0.0], [-7.665, 0.0, 0.0], [0.771, -0.3, 35.896]], "species": ["Hf", "Hf", "Hf", "Hf", "Hf", "Ru", "Ru", "Ru", "Ru", "Ru", "Hf", "Hf", "Hf", "Hf", "Hf", "N", "B", "N", "N", "N", "N", "N", "B", "N", "B", "B", "B", "B", "N", "B", "B", "N", "N", "N", "N", "B", "B", "B", "B", "N", "N", "B", "N", "N", "N", "N", "N", "B", "B", "B", "B", "B", "N", "B", "B", "B", "B", "B", "B", "N", "N", "N", "N", "N", "B", "N", "N", "N", "N", "B", "N", "B", "B", "N", "B", "B", "N", "N", "N", "N", "N", "N", "B", "B", "B", "B", "B", "B", "N", "N", "N", "N", "N", "N", "B", "B", "B", "B", "B", "B", "N", "N", "N", "N", "N", "N", "B", "B", "B", "B", "B", "B", "N", "N", "N", "N", "N", "N", "B", "B", "B", "B", "B", "B", "N", "N", "N", "N", "N", "N", "B", "B", "B", "B", "B", "B", "N", "N", "N", "N", "N", "N", "B", "B", "B", "B", "B", "B", "B", "N", "B", "N", "B", "N", "N", "N", "N", "B", "B", "B", "N", "N", "B", "N", "N", "B", "B", "N", "B", "N", "B", "B", "B", "B", "B", "B", "N", "B", "N", "N", "N", "N", "N", "B", "B", "N", "B", "B", "B", "N", "N", "B", "N", "N", "N", "B", "B", "B", "B", "N", "N", "B", "B", "N", "N", "N", "N", "Hf", "B", "Hf", "Hf", "Hf", "Hf", "Ru", "Ru", "Ru", "Ru", "Ru", "Hf", "Hf", "Hf", "Hf", "Hf", "Ru", "Ru", "Ru", "Ru", "Ru", "Hf", "Hf", "Hf", "Hf", "Hf", "Ru", "Ru", "Ru", "Ru", "Ru"], "cartesian_positions_angstrom": [[-2.64, 1.375, -14.841], [-1.1, 5.702, -14.828], [-7.226, 2.833, -14.817], [-5.684, 7.152, -14.819], [-4.16, 4.288, -14.761], [-6.459, 5.026, -13.279], [-0.33, 0.621, -13.244], [-4.918, 2.116, -13.225], [-3.417, 6.438, -13.208], [-1.857, 3.536, -13.2], [-2.588, 1.348, -11.646], [-1.032, 5.828, -11.64], [-7.308, 2.776, -11.58], [-5.622, 0.019, -11.5], [-4.361, 3.943, -11.415], [-6.397, 4.73, -11.067], [-6.402, 5.399, -9.644], [-2.594, 2.651, -9.599], [-2.506, 6.249, -9.564], [-0.027, 6.244, -9.563], [-5.103, 6.288, -9.563], [-5.106, 2.71, -9.557], [-6.376, 1.835, -9.532], [-7.67, 2.68, -9.506], [-1.281, 1.903, -9.49], [-3.868, 1.883, -9.473], [-3.809, 5.545, -9.417], [-1.273, 5.541, -9.247], [-6.39, 4.49, -8.328], [-2.571, 3.583, -8.305], [-7.674, 0.004, -8.316], [-3.843, 0.864, -8.314], [-6.384, 0.867, -8.312], [-1.288, 0.884, -8.321], [-3.831, 4.493, -8.306], [-5.126, 3.604, -8.302], [-7.645, 3.596, -8.278], [-5.112, -0.021, -8.29], [-2.553, 0.018, -8.291], [-1.282, 4.453, -8.272], [-2.566, 2.686, -7.032], [-6.386, 5.408, -7.031], [-5.114, 2.69, -7.029], [-0.008, 6.31, -7.026], [-2.559, 6.313, -7.026], [-7.665, 2.69, -7.014], [-5.105, 6.306, -7.023], [-3.839, 1.794, -7.015], [-1.28, 1.797, -7.008], [-6.391, 1.789, -7.002], [-3.834, 5.414, -6.993], [-1.283, 5.411, -6.964], [-6.394, 4.506, -5.752], [-5.117, 3.602, -5.747], [-2.557, -0.005, -5.736], [-2.564, 3.597, -5.746], [-7.672, -0.009, -5.732], [-7.665, 3.597, -5.733], [-5.116, -0.019, -5.737], [-3.842, 0.892, -5.751], [-1.285, 0.898, -5.743], [-3.835, 4.503, -5.744], [-6.389, 0.885, -5.741], [-1.287, 4.503, -5.73], [-6.395, 5.414, -4.463], [-2.561, 2.708, -4.474], [-2.562, 6.315, -4.47], [-5.119, 2.704, -4.474], [-5.117, 6.316, -4.466], [-3.837, 1.8, -4.462], [-7.673, 6.317, -4.464], [-1.284, 1.8, -4.457], [-6.394, 1.797, -4.458], [-7.671, 2.701, -4.464], [-3.841, 5.411, -4.456], [-1.28, 5.413, -4.449], [-1.278, 4.517, -3.194], [-1.278, 0.903, -3.194], [-6.387, 4.517, -3.194], [-6.387, 0.903, -3.194], [-3.832, 4.517, -3.194], [-3.832, 0.903, -3.194], [0.0, 0.0, -3.194], [0.0, 3.613, -3.194], [-5.11, 0.0, -3.194], [-5.11, 3.613, -3.194], [-2.555, 0.0, -3.194], [-2.555, 3.613, -3.194], [0.0, 6.323, -1.916], [0.0, 2.71, -1.916], [-5.11, 6.323, -1.916], [-5.11, 2.71, -1.916], [-2.555, 6.323, -1.916], [-2.555, 2.71, -1.916], [-6.387, 1.807, -1.916], [-6.387, 5.42, -1.916], [-3.832, 1.807, -1.916], [-3.832, 5.42, -1.916], [-1.278, 1.807, -1.916], [-1.278, 5.42, -1.916], [-6.387, 0.903, -0.639], [-6.387, 4.517, -0.639], [-3.832, 0.903, -0.639], [-3.832, 4.517, -0.639], [-1.278, 0.903, -0.639], [-1.278, 4.517, -0.639], [-5.11, 3.613, -0.639], [-5.11, 7.227, -0.639], [-2.555, 3.613, -0.639], [-2.555, 7.227, -0.639], [0.0, 3.613, -0.639], [0.0, 7.227, -0.639], [-5.11, 2.71, 0.639], [-5.11, 6.323, 0.639], [-2.555, 2.71, 0.639], [-2.555, 6.323, 0.639], [-7.665, 2.71, 0.639], [-7.665, 6.323, 0.639], [-3.832, 5.42, 0.639], [-3.832, 1.807, 0.639], [-1.278, 5.42, 0.639], [-1.278, 1.807, 0.639], [-6.387, 5.42, 0.639], [-6.387, 1.807, 0.639], [-3.832, 4.517, 1.916], [-3.832, 0.903, 1.916], [-1.278, 4.517, 1.916], [-1.278, 0.903, 1.916], [-6.387, 4.517, 1.916], [-6.387, 0.903, 1.916], [-2.555, 0.0, 1.916], [-2.555, 3.613, 1.916], [0.0, 0.0, 1.916], [0.0, 3.613, 1.916], [-5.11, 0.0, 1.916], [-5.11, 3.613, 1.916], [-2.555, 6.323, 3.194], [-2.555, 2.71, 3.194], [0.0, 6.323, 3.194], [0.0, 2.71, 3.194], [-5.11, 6.323, 3.194], [-5.11, 2.71, 3.194], [-1.278, 1.807, 3.194], [-1.278, 5.42, 3.194], [-6.387, 1.807, 3.194], [-6.387, 5.42, 3.194], [-3.832, 1.807, 3.194], [-3.832, 5.42, 3.194], [-2.552, 3.613, 4.451], [-3.831, 4.514, 4.459], [-2.552, 0.001, 4.454], [-1.274, 0.904, 4.466], [-5.105, 3.608, 4.457], [-3.834, 0.897, 4.468], [-6.388, 0.903, 4.475], [-1.277, 4.522, 4.472], [-6.385, 4.511, 4.468], [-0.0, 3.61, 4.457], [-7.66, -0.002, 4.461], [-5.113, -0.005, 4.466], [-2.561, 2.697, 5.731], [-5.114, 2.698, 5.742], [-1.282, 1.799, 5.726], [-2.555, 6.322, 5.741], [-0.012, 2.7, 5.741], [-3.839, 5.415, 5.726], [-1.271, 5.426, 5.733], [0.001, 6.323, 5.748], [-3.843, 1.791, 5.738], [-5.111, 6.32, 5.757], [-6.386, 5.421, 5.733], [-6.39, 1.799, 5.747], [-2.559, 3.622, 6.975], [-0.008, 3.616, 6.989], [-2.559, 0.006, 6.991], [-5.112, 3.612, 6.994], [-3.833, 4.511, 7.001], [-7.65, 0.001, 7.012], [-1.284, 4.53, 7.012], [-1.276, 0.898, 7.007], [-6.399, 4.5, 7.012], [-3.832, 0.892, 7.045], [-6.382, 0.898, 7.043], [-5.118, 7.204, 7.074], [-1.277, 1.818, 8.257], [-2.555, 2.702, 8.27], [-6.37, 5.409, 8.272], [-3.865, 5.429, 8.274], [-3.838, 1.818, 8.277], [-5.097, 2.698, 8.285], [-0.012, 2.689, 8.281], [-1.283, 5.44, 8.289], [-2.581, 6.323, 8.317], [-7.65, 6.308, 8.331], [-5.125, 6.264, 8.331], [-6.372, 1.803, 8.317], [-2.553, 0.136, 9.377], [-2.55, 3.693, 9.402], [-0.008, 3.697, 9.414], [-3.823, 4.529, 9.518], [-1.28, 0.853, 9.519], [-7.629, 0.125, 9.519], [-5.046, 3.615, 9.534], [-1.278, 4.496, 9.544], [-6.396, 4.439, 9.622], [-6.465, 1.044, 9.639], [-3.742, 0.974, 9.661], [-5.235, 6.847, 10.634], [-4.051, 1.969, 10.778], [-6.38, 2.503, 11.429], [-0.316, 5.289, 11.435], [-1.863, 1.236, 11.541], [-3.482, 4.098, 11.609], [-7.24, 0.343, 12.994], [-4.192, 1.781, 13.018], [-2.574, 6.178, 13.033], [-5.696, 4.686, 13.074], [-1.061, 3.271, 13.109], [-4.917, 6.843, 14.498], [-0.313, 5.417, 14.654], [-6.449, 2.498, 14.654], [-1.861, 1.064, 14.667], [-3.386, 3.976, 14.698], [-4.16, 1.786, 16.243], [-2.623, 6.133, 16.252], [-1.087, 3.238, 16.278], [-7.215, 0.345, 16.239], [-5.68, 4.685, 16.266], [-4.922, 6.853, 17.823], [-3.391, 3.962, 17.891], [-1.857, 1.072, 17.859], [-0.318, 5.409, 17.863], [-6.455, 2.52, 17.866], [-4.155, 1.796, 19.454], [-2.622, 6.13, 19.459], [-1.095, 3.243, 19.467], [-7.218, 0.352, 19.45], [-5.682, 4.691, 19.456]]}, "structure_relaxed_in_r2scan": {"lattice_angstrom": [[0.0, 7.227, 0.0], [-7.665, 0.0, 0.0], [0.776, -0.262, 35.833]], "species": ["Hf", "Hf", "Hf", "Hf", "Hf", "Ru", "Ru", "Ru", "Ru", "Ru", "Hf", "Hf", "Hf", "Hf", "Hf", "N", "B", "N", "N", "N", "N", "N", "B", "N", "B", "B", "B", "B", "N", "B", "B", "N", "N", "N", "N", "B", "B", "B", "B", "N", "N", "B", "N", "N", "N", "N", "N", "B", "B", "B", "B", "B", "N", "B", "B", "B", "B", "B", "B", "N", "N", "N", "N", "N", "B", "N", "N", "N", "N", "B", "N", "B", "B", "N", "B", "B", "N", "N", "N", "N", "N", "N", "B", "B", "B", "B", "B", "B", "N", "N", "N", "N", "N", "N", "B", "B", "B", "B", "B", "B", "N", "N", "N", "N", "N", "N", "B", "B", "B", "B", "B", "B", "N", "N", "N", "N", "N", "N", "B", "B", "B", "B", "B", "B", "N", "N", "N", "N", "N", "N", "B", "B", "B", "B", "B", "B", "N", "N", "N", "N", "N", "N", "B", "B", "B", "B", "B", "B", "B", "N", "B", "N", "B", "N", "N", "N", "N", "B", "B", "B", "N", "N", "B", "N", "N", "B", "B", "N", "B", "N", "B", "B", "B", "B", "B", "B", "N", "B", "N", "N", "N", "N", "N", "B", "B", "N", "B", "B", "B", "N", "N", "B", "N", "N", "N", "B", "B", "B", "B", "N", "N", "B", "B", "N", "N", "N", "N", "Hf", "B", "Hf", "Hf", "Hf", "Hf", "Ru", "Ru", "Ru", "Ru", "Ru", "Hf", "Hf", "Hf", "Hf", "Hf", "Ru", "Ru", "Ru", "Ru", "Ru", "Hf", "Hf", "Hf", "Hf", "Hf", "Ru", "Ru", "Ru", "Ru", "Ru"], "cartesian_positions_angstrom": [[-2.552, 1.402, -14.789], [-1.021, 5.734, -14.794], [-7.146, 2.864, -14.779], [-5.603, 7.18, -14.789], [-4.061, 4.32, -14.686], [-6.355, 5.06, -13.262], [-0.271, 0.624, -13.226], [-4.854, 2.154, -13.232], [-3.303, 6.496, -13.202], [-1.771, 3.574, -13.193], [-2.519, 1.377, -11.59], [-0.868, 5.853, -11.638], [-7.308, 2.776, -11.57], [-5.468, 0.108, -11.485], [-4.367, 3.891, -11.322], [-6.415, 4.738, -11.064], [-6.393, 5.434, -9.636], [-2.603, 2.665, -9.607], [-2.497, 6.288, -9.612], [-0.027, 6.267, -9.569], [-5.114, 6.338, -9.557], [-5.099, 2.729, -9.533], [-6.362, 1.845, -9.552], [-7.659, 2.703, -9.501], [-1.262, 1.919, -9.535], [-3.876, 1.86, -9.517], [-3.82, 5.546, -9.529], [-1.284, 5.588, -9.236], [-6.383, 4.515, -8.322], [-2.577, 3.607, -8.33], [-7.665, 0.023, -8.327], [-3.838, 0.88, -8.308], [-6.384, 0.889, -8.311], [-1.278, 0.909, -8.324], [-3.829, 4.526, -8.32], [-5.115, 3.628, -8.303], [-7.638, 3.618, -8.301], [-5.115, -0.004, -8.305], [-2.544, 0.031, -8.313], [-1.285, 4.486, -8.282], [-2.56, 2.706, -7.036], [-6.386, 5.423, -7.039], [-5.109, 2.709, -7.017], [-0.004, 6.328, -7.024], [-2.552, 6.331, -7.02], [-7.661, 2.714, -7.01], [-5.11, 6.32, -7.018], [-3.836, 1.804, -7.023], [-1.273, 1.815, -7.028], [-6.389, 1.806, -7.024], [-3.832, 5.428, -7.021], [-1.28, 5.429, -6.977], [-6.388, 4.516, -5.752], [-5.111, 3.612, -5.747], [-2.556, 0.007, -5.743], [-2.558, 3.61, -5.752], [-7.663, 0.003, -5.748], [-7.661, 3.611, -5.741], [-5.112, -0.004, -5.746], [-3.834, 0.901, -5.746], [-1.277, 0.907, -5.749], [-3.83, 4.515, -5.75], [-6.386, 0.902, -5.746], [-1.279, 4.515, -5.736], [-6.387, 5.419, -4.473], [-2.557, 2.71, -4.472], [-2.555, 6.324, -4.469], [-5.11, 2.71, -4.468], [-5.11, 6.322, -4.468], [-3.834, 1.806, -4.471], [-7.665, 6.324, -4.47], [-1.278, 1.809, -4.471], [-6.386, 1.806, -4.47], [-7.664, 2.709, -4.465], [-3.833, 5.42, -4.47], [-1.277, 5.422, -4.463], [-1.278, 4.517, -3.194], [-1.278, 0.903, -3.194], [-6.387, 4.517, -3.194], [-6.387, 0.903, -3.194], [-3.832, 4.517, -3.194], [-3.832, 0.903, -3.194], [0.0, 0.0, -3.194], [0.0, 3.613, -3.194], [-5.11, 0.0, -3.194], [-5.11, 3.613, -3.194], [-2.555, 0.0, -3.194], [-2.555, 3.613, -3.194], [0.0, 6.323, -1.916], [0.0, 2.71, -1.916], [-5.11, 6.323, -1.916], [-5.11, 2.71, -1.916], [-2.555, 6.323, -1.916], [-2.555, 2.71, -1.916], [-6.387, 1.807, -1.916], [-6.387, 5.42, -1.916], [-3.832, 1.807, -1.916], [-3.832, 5.42, -1.916], [-1.278, 1.807, -1.916], [-1.278, 5.42, -1.916], [-6.387, 0.903, -0.639], [-6.387, 4.517, -0.639], [-3.832, 0.903, -0.639], [-3.832, 4.517, -0.639], [-1.278, 0.903, -0.639], [-1.278, 4.517, -0.639], [-5.11, 3.613, -0.639], [-5.11, 7.227, -0.639], [-2.555, 3.613, -0.639], [-2.555, 7.227, -0.639], [0.0, 3.613, -0.639], [0.0, 7.227, -0.639], [-5.11, 2.71, 0.639], [-5.11, 6.323, 0.639], [-2.555, 2.71, 0.639], [-2.555, 6.323, 0.639], [-7.665, 2.71, 0.639], [-7.665, 6.323, 0.639], [-3.832, 5.42, 0.639], [-3.832, 1.807, 0.639], [-1.278, 5.42, 0.639], [-1.278, 1.807, 0.639], [-6.387, 5.42, 0.639], [-6.387, 1.807, 0.639], [-3.832, 4.517, 1.916], [-3.832, 0.903, 1.916], [-1.278, 4.517, 1.916], [-1.278, 0.903, 1.916], [-6.387, 4.517, 1.916], [-6.387, 0.903, 1.916], [-2.555, 0.0, 1.916], [-2.555, 3.613, 1.916], [0.0, 0.0, 1.916], [0.0, 3.613, 1.916], [-5.11, 0.0, 1.916], [-5.11, 3.613, 1.916], [-2.555, 6.323, 3.194], [-2.555, 2.71, 3.194], [0.0, 6.323, 3.194], [0.0, 2.71, 3.194], [-5.11, 6.323, 3.194], [-5.11, 2.71, 3.194], [-1.278, 1.807, 3.194], [-1.278, 5.42, 3.194], [-6.387, 1.807, 3.194], [-6.387, 5.42, 3.194], [-3.832, 1.807, 3.194], [-3.832, 5.42, 3.194], [-2.556, 3.616, 4.464], [-3.834, 4.518, 4.467], [-2.557, 0.002, 4.466], [-1.278, 0.903, 4.468], [-5.11, 3.612, 4.467], [-3.832, 0.905, 4.474], [-6.388, 0.903, 4.475], [-1.276, 4.519, 4.47], [-6.387, 4.516, 4.469], [0.001, 3.614, 4.465], [-7.664, 0.001, 4.471], [-5.11, 0.0, 4.475], [-2.554, 2.712, 5.74], [-5.109, 2.708, 5.745], [-1.277, 1.807, 5.74], [-2.555, 6.331, 5.747], [-0.002, 2.708, 5.742], [-3.836, 5.425, 5.742], [-1.277, 5.429, 5.744], [0.003, 6.326, 5.747], [-3.836, 1.806, 5.748], [-5.114, 6.324, 5.753], [-6.386, 5.422, 5.744], [-6.385, 1.802, 5.758], [-2.554, 3.625, 7.002], [-0.009, 3.619, 6.996], [-2.555, 0.016, 7.004], [-5.101, 3.614, 7.013], [-3.826, 4.521, 7.005], [-7.653, 0.001, 7.034], [-1.28, 4.533, 7.019], [-1.273, 0.904, 7.018], [-6.396, 4.499, 7.017], [-3.838, 0.894, 7.036], [-6.384, 0.905, 7.047], [-5.127, 7.214, 7.072], [-1.271, 1.809, 8.297], [-2.552, 2.705, 8.278], [-6.383, 5.425, 8.27], [-3.86, 5.443, 8.296], [-3.835, 1.808, 8.286], [-5.088, 2.707, 8.288], [-0.009, 2.703, 8.289], [-1.273, 5.451, 8.318], [-2.57, 6.34, 8.316], [-7.646, 6.321, 8.31], [-5.133, 6.271, 8.311], [-6.365, 1.811, 8.351], [-2.54, 0.147, 9.402], [-2.569, 3.643, 9.469], [-0.018, 3.721, 9.385], [-3.835, 4.552, 9.524], [-1.269, 0.858, 9.564], [-7.588, 0.078, 9.624], [-5.031, 3.616, 9.537], [-1.274, 4.49, 9.567], [-6.402, 4.414, 9.649], [-6.469, 1.093, 9.67], [-3.743, 0.987, 9.662], [-5.269, 6.817, 10.539], [-3.878, 2.08, 10.706], [-6.29, 2.509, 11.477], [-0.261, 5.375, 11.45], [-1.709, 1.273, 11.612], [-3.431, 4.202, 11.63], [-7.129, 0.439, 13.08], [-4.035, 1.885, 13.024], [-2.428, 6.254, 13.07], [-5.631, 4.76, 13.087], [-0.933, 3.322, 13.118], [-4.806, 6.918, 14.501], [-0.216, 5.492, 14.668], [-6.344, 2.576, 14.678], [-1.741, 1.143, 14.717], [-3.283, 4.036, 14.728], [-4.06, 1.864, 16.241], [-2.532, 6.209, 16.263], [-1.001, 3.32, 16.278], [-7.127, 0.414, 16.272], [-5.59, 4.764, 16.262], [-4.831, 6.926, 17.811], [-3.308, 4.036, 17.907], [-1.77, 1.146, 17.872], [-0.229, 5.482, 17.858], [-6.363, 2.594, 17.866], [-4.064, 1.866, 19.438], [-2.536, 6.198, 19.438], [-1.002, 3.313, 19.443], [-7.128, 0.43, 19.439], [-5.599, 4.76, 19.446]]}}], "notes_on_the_results": {"notes": ["the search could add or remove atoms at the chemical potentials given, as if from a reservoir, and the interface energy includes what that gained; had the two crystals been their only source, with pure elements left over, the same cells would give 3.63 J/m², or less if those elements reacted in turn"]}, "run_times": ["structure search with the learned potential PET-MAD, 2 runs (120 to 238 atoms): 818 to 1,222 s each on 16 vCPUs (AMD EPYC).", "r²SCAN relaxation in our DFT code, 2 runs (120 to 238 atoms): 520 to 588 s each on 16 vCPUs (AMD EPYC, Intel Xeon).", "r²SCAN single point in our DFT code (120 atoms): 248 s on 16 vCPUs (AMD EPYC).", "r²SCAN single point in our DFT code (238 atoms): 443 s on 16 vCPUs (Intel Xeon)."]}